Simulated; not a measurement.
{"formula": "AlGeTe3", "space_group": "Cmc2_1", "property": "electric field gradients and quadrupole couplings", "method": {"name": "r²SCAN+rVV10", "program": "dft", "known_error": "In our tests on 74 crystals, 83 quadrupole couplings of various elements lay typically 10% from the measured ones, and within 25% four times in five, though small ones can be far off."}, "notes": ["The gradients are for atoms at rest. Vzz is the tensor's principal value of largest size. A coupling is the size of eQVzz/h, for the isotope's tabulated quadrupole moment Q (Stone, IAEA, INDC(NDS)-0833, 2021). A site's number counts its element's sites in the structure's order.", "Spin–orbit coupling is left out, which can move the gradients at and beside Te. In our tests it moved some heavy elements' by next to nothing, and Bi's in Bi₂Se₃ by over half."], "caution": "Some of these results are doubtful; see the notes after them.", "structure": {"cell": {"a": 4.061, "b": 21.45, "c": 6.9}, "sites": [["Al", "4a", 0, 0.1241, 0], ["Ge", "4a", 0, 0.3356, 0.0676], ["Te", "4a", 0, 0.0987, 0.3692], ["Te", "4a", 0, 0.2296, 0.8082], ["Te", "4a", 0, 0.4367, 0.3427]], "relaxed_in": "r²SCAN+rVV10", "starting_structure": "a calculated one from the Alexandria database"}, "values": {"sites": {"Al": {"Vzz_1e21_V_per_m2": -1.07, "asymmetry": 0.24, "Vzz_axis": "at 20° to its shortest bond (to Te)", "isotope": "27Al", "quadrupole_coupling_size_MHz": 3.81, "highest_NQR_line_MHz": 1.13}, "Ge": {"Vzz_1e21_V_per_m2": -1.13, "asymmetry": 0.7, "isotope": "73Ge", "quadrupole_coupling_size_MHz": 5.35, "highest_NQR_line_MHz": 0.855}, "Te1": {"Vzz_1e21_V_per_m2": -15.5, "asymmetry": 0.66}, "Te2": {"Vzz_1e21_V_per_m2": 17.1, "asymmetry": 0.54}, "Te3": {"Vzz_1e21_V_per_m2": -10.9, "asymmetry": 0.72}}}, "ground_state": {"method": "r²SCAN+rVV10", "program": "dft", "energy_above_hull_meV_per_atom": 76, "magnetic_order": "none"}, "notes_on_the_results": {"notes": ["By Löwdin's projections, Al's p orbital along the axis of Vzz holds 0.65 electrons, and the two across it 0.61 each on average. These counts move charge from anions to cations, so they compare only between sites with like neighbours, and to about 0.03 electron. In our tests an imbalance of under 0.2 electron followed the gradient poorly.", "At Ge, Te1, Te2 and Te3, a coarser mesh of k-points may change the gradient by up to a quarter, or by 0.04 × 10²¹ V/m² where it is small.", "The remaining notes are on the crystal's structure and ground state.", "The crystal lies 76 meV per atom above another structure of this formula, one built by analogy with a form of AlSiTe₃, in space group P-31m."]}, "run_times": {"this_property": ["r²SCAN+rVV10 single point with electric field gradients, 2 runs (10 atoms): 36 s (864 k-points) and 41 s (1,280 k-points) on 16 vCPUs (AMD EPYC).", "r²SCAN+rVV10 single point (10 atoms, 288 k-points): 26 s on 16 vCPUs (AMD EPYC).", "Together these used 27 vCPU-minutes."]}}